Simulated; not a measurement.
{"formula": "Cs2ZrCl6", "space_group": "Fm-3m", "property": "band gap", "method": {"name": "HSE06, without phonons or spin–orbit coupling, but for the values that name the coupling", "program": "dft", "known_error": "In our tests on ten ionic halides to which it gave 4 to 6 eV, HSE06 was 1.1 to 2.6 eV narrower than the measured band gap."}, "values": {"band_gap_eV": 4.95, "gap_type": "indirect, but nearly direct", "valence_top_at": "Γ", "conduction_bottom_at": "X", "least_direct_gap_eV": 4.96, "least_direct_gap_at": "X", "band_gap_with_spin_orbit_eV": 4.93}, "measured": ["Measured on Cs2ZrCl6 (Fm-3m): optical gap 4.77 eV (nanostructure, UV-visible absorption onset)."], "structure": {"cell": {"a": 10.312}, "sites": [["Cs", "8c", 0.25, 0.25, 0.25], ["Zr", "4a", 0, 0, 0], ["Cl", "24e", 0.24, 0, 0]], "relaxed_in": "r²SCAN+rVV10", "starting_structure": "a measured one from the Crystallography Open Database"}, "ground_state": {"method": "r²SCAN+rVV10", "program": "dft", "energy_above_hull_meV_per_atom": 0, "band_gap_eV": 4.04, "magnetic_order": "none"}, "notes_on_the_results": {"notes": ["The gap with spin–orbit coupling is HSE06's, less the 0.02 eV that the coupling takes from the gap in r²SCAN on this structure."]}, "run_times": {"this_property": ["HSE06 single point with band energies (9 atoms, 3×3×3 k-mesh, bands at 3 k-points): 8 s on 16 vCPUs (AMD EPYC).", "r²SCAN single point, 2 runs (9 atoms): 5 s (4×4×4 k-mesh) and 6 s (5×5×5 k-mesh) on 4 vCPUs (AMD EPYC).", "r²SCAN single point with band energies, 2 runs (9 atoms, 4×4×4 k-mesh): 6 s (bands at 6 k-points) and 8 s (bands at 21 k-points) on 4 vCPUs (AMD EPYC).", "r²SCAN+SOC single point with band energies (9 atoms, 4×4×4 k-mesh, with a search for the band edges over many further k-points): 9 s on 16 vCPUs (AMD EPYC).", "Together these used 6.2 vCPU-minutes.", "Of these, the runs added for a study of the band edges with spin–orbit coupling (methods run: r²SCAN, r²SCAN+SOC) used 4.1 vCPU-minutes.", "A calculation may also rest on runs that weren't added for it."]}}